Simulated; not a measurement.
{"formula": "Rb2Mg5As4", "space_group": "Cmcm", "property": "point defect", "of": {"defect": "interstitial H"}, "method": {"name": "HSE06 supercell at one k-point, with the atoms held where r²SCAN+rVV10 left them after a search in PBEsol, and corrected for its size", "program": "VASP 6.6.1, with our DFT code for the band gap and the permittivities, and pydefect 0.10.1 for the correction", "known_error": "Hydrogen's levels were 0.09 eV from measured ones on average in eight semiconductors."}, "notes": ["Charges from +1 to −1 were calculated, in a supercell of 66 atoms whose images lie 12.2 Å apart. There, at one mean-value k-point, away from Γ, VASP relaxed twelve defect structures with PBEsol, and then, with r²SCAN+rVV10, the best at each charge that the defect held. A relaxation stops, often at its first step in the second functional, once it is predicted to gain under 4 meV more in the first or 8 meV in the second, and that gain is counted. One that runs out of steps may have up to 50 meV left. The size correction (after Kumagai and Oba) uses a static permittivity of 11.1 to 12.8 by axis.", "Only its likeliest places were calculated, so a lower one may have been missed. Only the nearest neighbours are listed, so longer bonds may be left out.", "The remaining notes are on the crystal's structure and ground state.", "The gap in r²SCAN+rVV10 is typically 20 to 30% too narrow, by our tests."], "structure": {"cell": {"a": 12.218, "b": 7.332, "c": 12.309}, "sites": [["Rb", "8e", 0.2123, 0, 0], ["Mg", "4c", 0, 0.0061, 0.25], ["Mg", "8f", 0, 0.3588, 0.6093], ["Mg", "8g", 0.1441, 0.3741, 0.25], ["As", "8f", 0, 0.2726, 0.0964], ["As", "8g", 0.1567, 0.7452, 0.25]], "relaxed_in": "r²SCAN+rVV10", "starting_structure": "a guess, made by putting other elements into another crystal's structure, and relaxing or resizing it with learned potentials"}, "values": {"host_band_gap_eV": 2.1, "stable_charges": [1, -1], "transition_levels": [{"charges": "+1/-1", "above_valence_band_eV": 1.19, "below_conduction_band_eV": 0.91}]}, "ground_state": {"method": "r²SCAN+rVV10", "program": "our DFT code", "energy_above_hull_meV_per_atom": 0, "magnetic_order": "none"}, "notes_on_the_results": {"notes": ["VASP then ran HSE06 on four of the defect's structures and on the perfect cell, with the atoms held. Those are the states that were stable in r²SCAN or might become so, and the hybrid hasn't tested any other charge. The valence-band top is the perfect cell's highest level, moved by r²SCAN's step from its k-point to the true top, and the gap of 2.1 eV is HSE06's by our DFT code.", "As the Fermi level rises through the gap, the defect's charge goes from +1 to −1. (+1/−1) lies 1.19 eV above the valence-band top and 0.91 eV below the conduction-band bottom. It takes more than one electron at once (negative U), and there the charge 0 lies 0.47 eV higher.", "Counting from the valence-band top, the study from r²SCAN+rVV10's energies, in the same gap, has (+1/−1) at 1.13 eV.", "At a charge of +1, it has 1 As at 1.56 Å. At a charge of −1, it has 2 Mg at 1.83 Å."]}, "run_times": {"this_property": ["Our DFT code, r²SCAN single point (22 atoms, 16 k-points): 16 s on 4 vCPUs (Intel Xeon).", "Our DFT code, r²SCAN single point (22 atoms, 81 k-points): 9 s on 16 vCPUs (AMD EPYC).", "Our DFT code, r²SCAN single point with band energies, 2 runs (22 atoms, 16 k-points): 6 s (bands at 17 k-points) and 18 s (bands at 43 k-points) on 16 vCPUs.", "Our DFT code, r²SCAN single point with band energies, 2 runs (22 atoms): 28 s (16 k-points, bands at 8 k-points) and 37 s (32 k-points, bands at 4 k-points) on 4 vCPUs (Intel Xeon).", "Our DFT code, HSE06 single point with band energies (22 atoms, 24 k-points, bands at 1 k-point): 1.9 min on 32 vCPUs (Intel Xeon).", "Our DFT code, r²SCAN DFPT Γ-point phonons, permittivity and Born charges with their ground state (22 atoms, 32 k-points, further k-points of its own for the field's response): 2.5 min on 16 vCPUs (AMD EPYC).", "pydefect, finite-size charge corrections, 18 runs: 2 to 3 s each on 4 vCPUs, summing to 43 s.", "Its runs, timed or not, include those on the perfect crystal, and the semilocal search for the defect's structures."]}}